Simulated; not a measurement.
{"step": "cyclo[C(CHCH3)CHCHCHCH]* → cyclo[C(CHCH2)CHCHCHCH]* + H*", "face": "Ru(0001)", "about": "Part of a network of reactions for the thermal atomic layer deposition of Ru on itself. The slab was cut from the crystal at rev-vdW-DF2's lattice (a = 2.711, c = 4.276 Å), and is 6.4 Å thick, with its lowest 50% of atoms held. In rev-vdW-DF2's tests of this slab with Cl, CO and an adatom, a finer k-mesh than the energies' moved an energy of adsorption by up to 0.01 eV (0.5%), a wider cell (where the site was the same) by 0.01 eV (0.6%), and more held layers by 0.07 eV (3.3%), where the percentages are of those energies' mean size.", "method": "Plane-wave PAW DFT in our DFT code. rev-vdW-DF2 made the structures and vibrations, from starts that learned potentials proposed, and r²SCAN+rVV10, optB88-vdW and RPBE are single points on those structures. optB88-vdW is close kin to rev-vdW-DF2, so their agreement shows little, and RPBE has no dispersion, so it binds large fragments too weakly. A star marks what is adsorbed. Each fragment is alone in its cell on a clean face, where a film that grows is crowded and rough. Energies are electronic, with no zero-point energy unless they say so. The slab is Ru64, with its lowest 32 atoms held, in a cell of 1.02 nm² by 22.5 Å, with a dipole correction. Its k-mesh is 2×2 shifted for structures and 3×3 shifted for energies, which are extrapolated from a Gaussian smearing of 0.2 eV. Each energy had a search for lower electronic states. rev-vdW-DF2's also tested for a magnet, and the other methods have spin only where it found one. Wavenumbers are with the slab held still, so by the reduced mass the stretch of a bond to one of its atoms is too low, by up to about half where that atom is much the lighter. Reactants and products are each at their lowest found, and apart, from runs that aren't among those timed here. Free molecules and solids were relaxed in rev-vdW-DF2 too, in cells and meshes of their own, and each method has one cutoff for them and the slab. Atoms count as bonded within 1.22 times the sum of their covalent radii plus 0.1 Å, and hollows of different stacking aren't told apart.", "search": "The learned potential PET-MAD began 18 scans and 40 guesses with the bonds half made, and refined the lowest, which it also tried at 24 other places. Another learned potential climbed from 32 copies of the lowest tops. DFT tried 2 of the lowest paths, and a lower one may exist. Moves between sites and conformers are taken to be faster than the step. One calculator jumped between all these structures, which is the likely cause of any warning on its trajectory's energy.", "known_errors": ["Against 15 barriers of small molecules on Ru, Rh, Ir and NiAl, derived from measurements (three are those of functionals that match molecular beams, one of them RPBE), the mean absolute error was 0.41 eV (46% of the mean size) in rev-vdW-DF2, 0.50 (55%) in r²SCAN+rVV10, 0.35 (39%) in optB88-vdW and 0.16 (18%) in RPBE. On average rev-vdW-DF2 put the 7 from the gas 0.56 eV (77%) too low, the 5 splittings on the surface 0.29 eV (31%) too low and the 3 recombinations 0.28 eV (22%) too high. In rev-vdW-DF2, 29 differences between them of over 0.2 eV (0.87 on average) were 58% off, and 86% had the right sign. So rev-vdW-DF2 missed our pass mark (0.2 eV and 25%, with differences under 50% off and 85% right in sign). RPBE met it. Trends between faces are barely tested. No measured case had a halogen, a precursor or a large ligand, or was on Mo or a silicide.", "A random 162 steps were searched again on PET-MAD alone, about three times as hard and from another seed. In rev-vdW-DF2 its top was over 0.1 eV lower (about 14% of a typical barrier) in 24, and that much higher in 11. Only 10 of the lower ones were converged saddles that lead to the products, and those were at most 0.5 eV lower.", "As a test of the program alone, VASP made r²SCAN+rVV10 single points on the same structures for 1099 steps of smaller fragments without spin. Its barriers differed from our DFT code's by a mean 0.004 eV (0.6% of their mean size), and by at most 0.03."], "outcome": "The top is a saddle that was converged on DFT's forces, with a negative curvature along its mode. DFT relaxations from its two sides gave the structures before and after it. Those could stop at 0.05 eV/Å, so either may be a shelf and no true minimum.", "top_above_the_reactants_eV": {"rev-vdW-DF2": 0.56, "r²SCAN+rVV10": 0.54, "optB88-vdW": 0.66, "RPBE": 0.69, "range": "0.15 eV, 24% of their mean size (0.12 eV without RPBE)"}, "top_above_the_free_molecule_eV": {"rev-vdW-DF2": -3.2, "r²SCAN+rVV10": -3.67, "optB88-vdW": -2.91, "RPBE": -1.05, "range": "2.62 eV, 97% of their mean size (0.76 eV without RPBE)", "signs": "agree"}, "reaction_energy_eV": {"rev-vdW-DF2": -0.41, "r²SCAN+rVV10": -0.52, "optB88-vdW": -0.26, "RPBE": -0.18, "range": "0.34 eV, 99% of their mean size (0.26 eV without RPBE)", "signs": "agree"}, "rates": {"about": "By transition-state theory, at kT/h over the highest in free energy of the top and the two sides, with no tunnelling, diffusion or count of equivalent paths. Where two fragments meet, a constant is per site, and is to be multiplied by both coverages. The adsorbate's atoms vibrate harmonically on a rigid slab, with imaginary modes and those under 50 cm⁻¹ raised to that, which understates the entropy of what is loosely bound.", "°C": [200, 300, 400], "forward": {"rev-vdW-DF2_zero_point_change_to_the_top_eV": -0.13, "rev-vdW-DF2_prefactor_over_the_top_at_300_°C_per_s": "3.7e+12", "log10_rate_constant_per_s": {"rev-vdW-DF2": [8.0, 8.8, 9.4], "r²SCAN+rVV10": [8.2, 9.0, 9.6], "optB88-vdW": [6.9, 7.9, 8.7], "RPBE": [6.5, 7.6, 8.4], "range": [1.7, 1.4, 1.2], "range_without_RPBE": [1.3, 1.1, 0.9]}}, "backward": {"rev-vdW-DF2_zero_point_change_to_the_top_eV": 0.02, "rev-vdW-DF2_prefactor_over_the_top_at_300_°C_per_s": "1.4e+13", "log10_rate_constant_per_s": {"rev-vdW-DF2": [2.6, 4.5, 5.8], "r²SCAN+rVV10": [1.7, 3.7, 5.1], "optB88-vdW": [3.1, 4.9, 6.1], "RPBE": [3.6, 5.3, 6.5], "range": [1.9, 1.6, 1.4], "range_without_RPBE": [1.4, 1.2, 1.0]}}, "from_the_gas": {"about": "Of an ideal gas that is trapped at every collision, and then either leaves or takes this step, on 15 sites a nm².", "collisions_per_site_and_s_at_10_Pa": [8400.0, 7600.0, 7100.0], "log10_chance_per_collision": {"rev-vdW-DF2": [0.0, 0.0, 0.0], "r²SCAN+rVV10": [0.0, 0.0, 0.0], "optB88-vdW": [0.0, 0.0, 0.0], "RPBE": [0.0, 0.0, 0.0], "range": [0.0, 0.0, 0.0], "range_without_RPBE": [0.0, 0.0, 0.0]}}}, "in_rev-vdW-DF2": {"apart": {"cyclo[C(CHCH3)CHCHCHCH]*": "C to 1 Ru (×5)", "cyclo[C(CHCH2)CHCHCHCH]*": "C to 2 Ru; C to 1 Ru (×5)", "H*": "H to 3 Ru"}, "along_the_path": {"before": {"eV_against_the_top_on_the_structures_mesh": -0.01, "parting_C1–H3_Å": 1.24, "bonded": "C to 1 Ru (×7); H to 1 Ru"}, "top": {"eV_against_the_top_on_the_structures_mesh": 0.0, "parting_C1–H3_Å": 1.38, "bonded": "C to 1 Ru (×7); H to 1 Ru"}, "after": {"eV_against_the_top_on_the_structures_mesh": -0.44, "parting_C1–H3_Å": 2.54, "bonded": "C to 1 Ru (×6); H to 3 Ru"}}, "at_the_top": {"bonds_to_the_slab_Å": {"C1–Ru(s)": [2.33], "H3–Ru(s)": [1.8], "C5–Ru(s)": [2.23], "C7–Ru(s)": [2.36], "C8–Ru(s)": [2.27], "C10–Ru(s)": [2.25], "C12–Ru(s)": [2.33], "C14–Ru(s)": [2.16]}, "own_bonds_Å": {"C1–H3": 1.38, "C1–C5": 1.45, "C5–C7": 1.45, "C7–C8": 1.44, "C8–C10": 1.47, "C10–C12": 1.43, "C7–C14": 1.48, "C12–C14": 1.47}, "bader_charge_e": -0.46, "bader_charges_e": {"C1": -0.09, "C5": -0.1, "C7": -0.08, "C8": -0.13, "C10": -0.12, "C12": -0.12, "C14": -0.14}, "work_function_eV": {"clean": 5.3, "with_it": 4.12}, "d_band_centre_of_the_bonded_atoms_when_clean_eV": -1.46, "largest_move_of_a_slab_atom_Å": 0.18, "wavenumbers_cm-1": "489i 83 91 113 231 276 306 333 359 400 442 561 575 601 625 726 745 754 773 855 866 873 921 961 968 1033 1050 1102 1129 1170 1195 1273 1289 1314 1348 1410 1428 1498 2990 3007 3042 3076 3077 3084 3104", "structure_Å": "C1 0.00 0.00 2.46; H2 -0.65 0.76 2.89; H3 -0.78 -0.34 1.37; H4 -0.13 -0.98 2.92; C5 1.37 0.41 2.20; H6 1.65 1.44 2.46; C7 2.44 -0.55 2.15; C8 3.85 -0.25 2.18; H9 4.25 0.68 2.59; C10 4.58 -1.52 2.22; H11 5.58 -1.62 2.63; C12 3.62 -2.58 2.17; H13 3.82 -3.60 2.53; C14 2.27 -2.02 2.11; H15 1.45 -2.50 2.65; Ru(s) 0.46 0.18 0.18; Ru(s) 3.23 0.14 0.03; Ru(s) 4.57 -2.22 0.07; Ru(s) 1.84 -2.23 0.00"}}, "notes": ["No barrier was sought between the gas and its adsorbed state."], "run_times": ["a search for a fragment's poses with the learned potential PET-MAD (79 atoms): 235 s on 16 vCPUs (AMD EPYC).", "a search for a step's saddles with the learned potential PET-MAD (79 atoms): 899 s on 16 vCPUs (AMD EPYC).", "rev-vdW-DF2 search for a saddle and its ends in our DFT code, with the learned potential PET-MAD choosing the steps (79 atoms): 456 s on 16 vCPUs (AMD EPYC).", "rev-vdW-DF2 relaxation of a slab in our DFT code (64 atoms): 29 s on 16 vCPUs (AMD EPYC).", "rev-vdW-DF2 single point on a slab in our DFT code, with a search for lower electronic states, 3 runs (64 to 79 atoms): 16 to 310 s each on 16 vCPUs (AMD EPYC).", "r²SCAN+rVV10 single point on a slab in our DFT code, with a search for lower electronic states, 2 runs (64 to 79 atoms): 121 to 130 s each on 16 vCPUs (AMD EPYC).", "optB88-vdW single point on a slab in our DFT code, with a search for lower electronic states, 2 runs (64 to 79 atoms): 32 to 43 s each on 16 vCPUs (AMD EPYC).", "RPBE single point on a slab in our DFT code, with a search for lower electronic states, 2 runs (64 to 79 atoms): 24 to 34 s each on 16 vCPUs (AMD EPYC).", "searches for saddles and their ends with a learned potential, and not DFT (79 atoms): 21 s on one shared H100.", "rev-vdW-DF2 force constants of an adsorbate by finite differences in our DFT code, 3 runs (79 atoms): 297 to 518 s each on 16 vCPUs (AMD EPYC)."]}